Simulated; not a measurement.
{"step": "C2H6* → C2H5* + H*", "face": "PtSi(011)", "about": "Part of a network of reactions for the thermal atomic layer deposition of PtSi on itself. The slab was cut from the crystal at rev-vdW-DF2's lattice (a = 5.657, b = 3.626, c = 5.967 Å), and is 8.2 Å thick, with its lowest 50% of atoms held and Si outermost. In rev-vdW-DF2 it had the lowest surface energy of 37 endings of 9 low-index faces that aren't polar, each in its smallest cell, at chemical potentials midway between those of the film's equilibria with its two neighbouring solids. In rev-vdW-DF2's tests of this slab with Cl, CO and an adatom, a finer k-mesh than the energies' moved an energy of adsorption by up to 0.02 eV (1.4%), and more held layers by 0.11 eV (9.7%), where the percentages are of those energies' mean size.", "method": "Plane-wave PAW DFT in our DFT code. rev-vdW-DF2 made the structures and vibrations, from starts that learned potentials proposed, and r²SCAN+rVV10, optB88-vdW and RPBE are single points on those structures. optB88-vdW is close kin to rev-vdW-DF2, so their agreement shows little, and RPBE has no dispersion, so it binds large fragments too weakly. A star marks what is adsorbed. Each fragment is alone in its cell on a clean face, where a film that grows is crowded and rough. Energies are electronic, with no zero-point energy unless they say so. The slab is Pt48Si48, with its lowest 48 atoms held, in a cell of 1.58 nm² by 25 Å, with a dipole correction. Its k-mesh is 2×2 shifted for structures and 2×2 shifted for energies, which are extrapolated from a Gaussian smearing of 0.2 eV. Each energy had a search for lower electronic states. rev-vdW-DF2's also tested for a magnet, and the other methods have spin only where it found one. Wavenumbers are with the slab held still, so by the reduced mass the stretch of a bond to one of its atoms is too low, by up to about half where that atom is much the lighter. Reactants and products are each at their lowest found, and apart, from runs that aren't among those timed here. Free molecules and solids were relaxed in rev-vdW-DF2 too, in cells and meshes of their own, and each method has one cutoff for them and the slab. Atoms count as bonded within 1.22 times the sum of their covalent radii plus 0.1 Å, and hollows of different stacking aren't told apart.", "search": "The learned potential PET-MAD began 18 scans and 40 guesses with the bonds half made, and refined the lowest, which it also tried at 24 other places. Another learned potential climbed from 32 copies of the lowest tops. DFT tried 4 of the lowest paths, and a lower one may exist. Moves between sites and conformers are taken to be faster than the step. One calculator jumped between all these structures, which is the likely cause of any warning on its trajectory's energy.", "known_errors": ["Against 15 barriers of small molecules on Ru, Rh, Ir and NiAl, derived from measurements (three are those of functionals that match molecular beams, one of them RPBE), the mean absolute error was 0.41 eV (46% of the mean size) in rev-vdW-DF2, 0.50 (55%) in r²SCAN+rVV10, 0.35 (39%) in optB88-vdW and 0.16 (18%) in RPBE. On average rev-vdW-DF2 put the 7 from the gas 0.56 eV (77%) too low, the 5 splittings on the surface 0.29 eV (31%) too low and the 3 recombinations 0.28 eV (22%) too high. In rev-vdW-DF2, 29 differences between them of over 0.2 eV (0.87 on average) were 58% off, and 86% had the right sign. So rev-vdW-DF2 missed our pass mark (0.2 eV and 25%, with differences under 50% off and 85% right in sign). RPBE met it. Trends between faces are barely tested. No measured case had a halogen, a precursor or a large ligand, or was on Mo or a silicide.", "A random 162 steps were searched again on PET-MAD alone, about three times as hard and from another seed. In rev-vdW-DF2 its top was over 0.1 eV lower (about 14% of a typical barrier) in 24, and that much higher in 11. Only 10 of the lower ones were converged saddles that lead to the products, and those were at most 0.5 eV lower.", "As a test of the program alone, VASP made r²SCAN+rVV10 single points on the same structures for 1099 steps of smaller fragments without spin. Its barriers differed from our DFT code's by a mean 0.004 eV (0.6% of their mean size), and by at most 0.03."], "outcome": "The top is a saddle that was converged on DFT's forces, with a negative curvature along its mode. DFT relaxations from its two sides gave the structures before and after it. Those could stop at 0.05 eV/Å, so either may be a shelf and no true minimum.", "top_above_the_reactants_eV": {"rev-vdW-DF2": 1.15, "r²SCAN+rVV10": 1.04, "optB88-vdW": 1.28, "RPBE": 1.39, "range": "0.35 eV, 29% of their mean size (0.24 eV without RPBE)"}, "top_above_the_free_molecule_eV": {"rev-vdW-DF2": 0.91, "r²SCAN+rVV10": 0.78, "optB88-vdW": 0.97, "RPBE": 1.53, "range": "0.75 eV, 72% of their mean size (0.19 eV without RPBE)", "signs": "agree"}, "reaction_energy_eV": {"rev-vdW-DF2": -1.07, "r²SCAN+rVV10": -1.39, "optB88-vdW": -1.03, "RPBE": -0.91, "range": "0.48 eV, 44% of their mean size (0.36 eV without RPBE)", "signs": "agree"}, "rates": {"about": "By transition-state theory, at kT/h over the highest in free energy of the top and the two sides, with no tunnelling, diffusion or count of equivalent paths. Where two fragments meet, a constant is per site, and is to be multiplied by both coverages. The adsorbate's atoms vibrate harmonically on a rigid slab, with imaginary modes and those under 50 cm⁻¹ raised to that, which understates the entropy of what is loosely bound.", "°C": [200, 300, 400], "forward": {"rev-vdW-DF2_zero_point_change_to_the_top_eV": -0.14, "rev-vdW-DF2_prefactor_over_the_top_at_300_°C_per_s": "9.0e+10", "log10_rate_constant_per_s": {"rev-vdW-DF2": [0.2, 2.0, 3.4], "r²SCAN+rVV10": [1.3, 3.0, 4.2], "optB88-vdW": [-1.2, 0.9, 2.4], "RPBE": [-2.4, -0.1, 1.6], "range": [3.7, 3.1, 2.6], "range_without_RPBE": [2.5, 2.1, 1.8]}}, "backward": {"rev-vdW-DF2_zero_point_change_to_the_top_eV": -0.07, "rev-vdW-DF2_prefactor_over_the_top_at_300_°C_per_s": "9.6e+12", "log10_rate_constant_per_s": {"rev-vdW-DF2": [-10.0, -6.0, -3.1], "r²SCAN+rVV10": [-12.3, -7.8, -4.7], "optB88-vdW": [-10.9, -6.7, -3.8], "RPBE": [-10.8, -6.6, -3.7], "range": [2.3, 1.8, 1.6], "range_without_RPBE": [2.3, 1.8, 1.6]}}, "from_the_gas": {"about": "Of an ideal gas that is trapped at every collision, and then either leaves or takes this step, on 15 sites a nm².", "collisions_per_site_and_s_at_10_Pa": [15000.0, 13000.0, 12000.0], "log10_chance_per_collision": {"rev-vdW-DF2": [-11.5, -9.9, -8.7], "r²SCAN+rVV10": [-10.1, -8.7, -7.7], "optB88-vdW": [-12.2, -10.5, -9.2], "RPBE": [-18.1, -15.3, -13.4], "range": [8.0, 6.6, 5.7], "range_without_RPBE": [2.1, 1.8, 1.5]}}}, "in_rev-vdW-DF2": {"apart": {"C2H6*": "no bond to the slab", "C2H5*": "C to 1 Si", "H*": "H to 1 Si"}, "along_the_path": {"before": {"eV_against_the_top_on_the_structures_mesh": -1.15, "parting_C5–H7_Å": 1.1, "bonded": "no bond to the slab"}, "top": {"eV_against_the_top_on_the_structures_mesh": 0.0, "parting_C5–H7_Å": 1.42, "bonded": "C to 1 Si; H to 1 Si"}, "after": {"eV_against_the_top_on_the_structures_mesh": -1.34, "parting_C5–H7_Å": 2.85, "bonded": "C to 1 Si; H to 1 Pt"}}, "at_the_top": {"bonds_to_the_slab_Å": {"C5–Si(s)": [2.15], "H7–Si(s)": [1.72]}, "own_bonds_Å": {"C1–H2": 1.1, "C1–H3": 1.1, "C1–H4": 1.1, "C1–C5": 1.52, "C5–H6": 1.11, "C5–H8": 1.1}, "bader_charge_e": -0.22, "bader_charges_e": {"C1": 0.03, "H2": 0.01, "H3": 0.02, "H4": 0.02, "C5": -0.42, "H6": 0.06, "H7": 0.0, "H8": 0.05}, "work_function_eV": {"clean": 5.07, "with_it": 4.61}, "largest_move_of_a_slab_atom_Å": 0.16, "wavenumbers_cm-1": "1176i 54 89 142 207 230 373 675 752 930 966 1044 1145 1204 1351 1366 1432 1436 1517 2899 2939 2954 3006 3013", "structure_Å": "C1 0.00 0.00 2.31; H2 1.04 0.26 2.05; H3 -0.06 -0.12 3.40; H4 -0.23 -0.97 1.85; C5 -0.97 1.08 1.85; H6 -2.01 0.82 2.12; H7 -0.31 1.58 0.71; H8 -0.80 2.07 2.31; Si(s) -1.72 1.10 -0.16"}}, "notes": ["In RPBE the reactant lies above the free molecule at this structure, so that method's rates here mean little.", "No barrier was sought between the gas and its adsorbed state."], "run_times": ["a search for a fragment's poses with the learned potential PET-MAD (104 atoms): 198 s on 16 vCPUs (AMD EPYC).", "a search for a step's saddles with the learned potential PET-MAD (104 atoms): 1,393 s on 16 vCPUs (AMD EPYC).", "rev-vdW-DF2 search for a saddle and its ends in our DFT code, with the learned potential PET-MAD choosing the steps, 2 runs (104 atoms): 786 to 1,664 s each on 16 vCPUs (AMD EPYC).", "rev-vdW-DF2 relaxation of a slab in our DFT code (96 atoms): 43 s on 16 vCPUs (AMD EPYC).", "rev-vdW-DF2 single point on a slab in our DFT code, with a search for lower electronic states, 3 runs (96 to 104 atoms): 25 to 530 s each on 16 vCPUs (AMD EPYC).", "r²SCAN+rVV10 single point on a slab in our DFT code, with a search for lower electronic states, 2 runs (96 to 104 atoms): 137 to 236 s each on 16 vCPUs (AMD EPYC, Intel Xeon).", "optB88-vdW single point on a slab in our DFT code, with a search for lower electronic states, 2 runs (96 to 104 atoms): 42 to 43 s each on 16 vCPUs (AMD EPYC).", "RPBE single point on a slab in our DFT code, with a search for lower electronic states, 2 runs (96 to 104 atoms): 25 to 67 s each on 16 vCPUs (AMD EPYC).", "searches for saddles and their ends with a learned potential, and not DFT (104 atoms): 9 s on one shared H100.", "rev-vdW-DF2 force constants of an adsorbate by finite differences in our DFT code, 2 runs (104 atoms): 536 to 714 s each on 16 vCPUs (AMD EPYC)."]}